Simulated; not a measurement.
{"formula": "C6H7O2P", "space_group": "Pna2_1", "property": "relaxed structure and formation energy", "method": {"name": "r²SCAN+rVV10", "program": "dft", "known_error": "On molecular and organic crystals with hydrogen in our tests, none with a Hubbard U, it put 14 formation energies 0.1 eV per atom below their measured enthalpies, and made volumes 5% too small, on average. Its competing phases and elements may have used any of our builds. Put on one zero, their energies agreed within 0.13 meV per atom in nine of ten, but about one magnetic run in fifty ended in another state."}, "notes": ["The hull is built from a list of measured and predicted phases of these elements, in the same method. Most of those were relaxed by a learned potential and then loosely by DFT, which in a few left the potential's cell as it was.", "The formation energy leaves out zero-point energy, which matters with so much hydrogen.", "The cohesive energy is relative to free atoms, and not to free molecules.", "An organic compound can lie far above the hull and still keep, since its bonds change only over high barriers.", "The groups are judged by their atoms' distances, and leave out bonds to metals.", "A label such as C1 counts that element's sites, in the structure's order.", "The formation energy is relative to graphite, H₂ molecules, black P (measured enthalpies usually start from red P or else from white P, which lies higher) and O₂ molecules.", "In a crystal of molecules, the gap in r²SCAN+rVV10 was typically 35 to 45% narrower than by G₀W₀ in our tests."], "values": {"formation_energy_eV_per_atom": -0.394, "energy_above_hull_meV_per_atom": 138, "cohesive_energy_eV_per_atom": 4.88, "band_gap_eV": 4.28, "gap_is_direct": false, "least_direct_gap_eV": 4.31, "density_g_per_cm3": 1.55, "volume_Å3_per_atom": 9.5, "magnetic_order": "none", "covalent_groups_of_non_metals_per_formula_unit": {"C6H7O2P": 1}, "dimensions_of_bonding": 0, "is_polar": true, "nearest_neighbours_Å": {"H–O": 1.03, "C–H": 1.08, "C–C": 1.39, "H–P": 1.4}, "neighbours": {"C1, C2, C4, C5 and C6": "1 H at 1.08 Å and 2 C at 1.39 to 1.40 Å (C–C–C 120°)", "C3": "2 C at 1.40 Å (120° apart) and 1 P at 1.79 Å", "H1": "1 P at 1.40 Å", "H2, H3, H5, H6 and H7": "1 C at 1.08 Å", "H4": "1 O at 1.03 Å, facing 1 O at 1.47 Å (O–H···O 178°)", "P": "1 H at 1.40 Å, 2 O at 1.50 and 1.56 Å (O–P–O 116°) and 1 C at 1.79 Å", "O1": "1 H at 1.47 Å (bonded to another atom) and 1 P at 1.50 Å", "O2": "1 H at 1.03 Å and 1 P at 1.56 Å"}, "lowest_mixture_of_other_formulas": [{"formula": "C4H12P2O3", "space_group": "C2/c", "share_of_atoms": 0.438, "formation_energy_eV_per_atom": -0.635, "structure_is_from": "OQMD"}, {"formula": "C", "share_of_atoms": 0.25}, {"formula": "CH5PO3", "space_group": "P2_1/c", "share_of_atoms": 0.208, "formation_energy_eV_per_atom": -1.091, "structure_is_from": "the Materials Project"}, {"formula": "CH4", "space_group": "I-43m", "share_of_atoms": 0.104, "formation_energy_eV_per_atom": -0.258, "structure_is_from": "the Materials Project"}], "energy_above_that_mixture_meV_per_atom": 138}, "structure": {"cell": {"a": 7.548, "b": 5.393, "c": 14.938}, "sites": [["C", "4a", 0.0709, 0.2117, 0], ["C", "4a", 0.1189, 0.1856, 0.0893], ["C", "4a", 0.1189, 0.0301, 0.9379], ["C", "4a", 0.2151, 0.9792, 0.1167], ["C", "4a", 0.2105, 0.8188, 0.9663], ["C", "4a", 0.241, 0.2943, 0.5555], ["H", "4a", 0.0687, 0.0908, 0.2988], ["H", "4a", -0.0015, 0.3741, 0.978], ["H", "4a", 0.0835, 0.3285, 0.137], ["H", "4a", 0.1549, 0.5526, 0.2804], ["H", "4a", 0.1675, 0.1327, 0.5774], ["H", "4a", 0.256, 0.1751, 0.4185], ["H", "4a", 0.2409, 0.463, 0.6856], ["P", "4a", 0.0672, 0.0747, 0.8223], ["O", "4a", 0.0172, 0.3399, 0.8052], ["O", "4a", 0.2756, 0.4726, 0.2654]], "relaxed_in": "r²SCAN+rVV10", "before_relaxation": {"source": "a measured one from the Crystallography Open Database", "space_group": "Pna2_1", "cell": {"a": 7.662, "b": 5.576, "c": 15.249}, "sites": [["C", "4a", 0.0895, 0.2058, 0], ["C", "4a", 0.1326, 0.1816, 0.0877], ["C", "4a", 0.1396, 0.0295, 0.9399], ["C", "4a", 0.2244, 0.9801, 0.1167], ["C", "4a", 0.2278, 0.8248, 0.9689], ["C", "4a", 0.2302, 0.302, 0.5572], ["H", "4a", 0.021, 0.119, 0.3059], ["H", "4a", 0.0259, 0.3421, 0.9807], ["H", "4a", 0.0997, 0.3025, 0.1283], ["H", "4a", 0.155, 0.557, 0.2915], ["H", "4a", 0.17, 0.1634, 0.577], ["H", "4a", 0.2412, 0.2022, 0.4286], ["H", "4a", 0.2444, 0.465, 0.6767], ["P", "4a", 0.0924, 0.0687, 0.8258], ["O", "4a", 0.0371, 0.3208, 0.8079], ["O", "4a", 0.2477, 0.4775, 0.2725]]}}, "measured": ["The calculation began from the structure of COD 2011250 (doi:10.1107/S0108270100009227)."], "notes_on_the_results": {"notes": ["DFT reaches this structure both by itself and after a learned potential has taken the relaxation's first steps. No distortion of lower symmetry was looked for, except any that an order of spins or orbitals brings, so the crystal may be unstable against one.", "Its volume ends 7% smaller than in the measured structure from which it began. The calculation leaves out thermal and zero-point expansion.", "The strongest bonds, judged by their lengths, form separate C₆H₇PO₂ groups, and the shortest contact between those is H–O at 1.47 Å. Between atoms other than H it is O–O at 2.50 Å.", "No other structure of this formula was found to lie lower.", "No moments survive from a start with parallel spins.", "The band gap is indirect, from a point near k = (0, 0.4, 0) to a point near k = (0.47, 0.5, 0.13). The least direct gap lies at a point near k = (0.04, 0.43, 0.08). Here k is in the reciprocal axes of the conventional cell."]}, "run_times": {"relaxation_and_ground_state": ["The learned potential PET-MAD, first guess at the structure, which DFT may not use (64 atoms): 28 s on 4 vCPUs (AMD EPYC).", "r²SCAN+rVV10 single point, 2 runs (64 atoms, 18 k-points, spin-polarised): 31 to 36 s each on 16 vCPUs (Intel Xeon).", "r²SCAN+rVV10 relaxation, 5 runs (64 atoms): from 17 s (18 k-points, 2 steps) to 60 s (18 k-points, 14 steps) on 16 vCPUs (Intel Xeon), summing to 2.8 min.", "r²SCAN+rVV10 single point with band energies, 3 runs (64 atoms, 18 k-points): from 11 s (bands at 24 k-points) to 30 s (bands at 37 k-points) on 16 vCPUs, summing to 58 s.", "Together these used 80 vCPU-minutes."]}}